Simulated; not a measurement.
{"formula": "Sr2Mn2CuAs2O2", "space_group": "I-4m2", "property": "plasma frequency and Fermi velocity", "method": {"name": "r²SCAN", "program": "The DFT code and BoltzTraP2 26.3.1", "known_error": "In our tests on 28 metals, its plasma frequencies missed the measured ones by 13% in the median and were mostly too high, most of all in the magnets Fe and FeSn, at 1.7 and 2.6 times the measured."}, "notes": ["BoltzTraP2 interpolated the bands from 335 irreducible k-points. The sums over the Fermi surface are at 300 K, without spin–orbit coupling. The plasma frequency is Drude's, unscreened. All electrons are taken to have one mean free path λ, which isn't calculated. Correlations that make electrons heavier are left out.", "These are the figures of the magnetic order that is given, and can change much with that order.", "The remaining notes are on the crystal's structure and ground state.", "r²SCAN can give a metal moments that are too large, or that the real one lacks, and can choose the wrong order."], "structure": {"cell": {"a": 4.059, "c": 18.593}, "sites": [["Sr", "4e", 0, 0, 0.4099], ["Mn", "2a", 0, 0, 0], ["Mn", "2c", 0, 0.5, 0.25], ["Cu", "2d", 0, 0.5, 0.75], ["As", "4e", 0, 0, 0.1706], ["O", "4f", 0, 0.5, 0.5004]], "relaxed_in": "r²SCAN", "starting_structure": "a calculated one from the Materials Project"}, "values": {"plasma_frequency_eV": 2.42, "rms_fermi_velocity_1e5_m_per_s": 5.25, "resistivity_times_mean_free_path_1e-16_ohm_m2": 46.1, "lowest_plasma_frequency_eV": 0.6, "highest_plasma_frequency_eV": 2.93, "resistivity_times_mean_free_path_along_best_axis_1e-16_ohm_m2": 31.5, "resistivity_times_mean_free_path_along_worst_axis_1e-16_ohm_m2": 601, "spin_polarisation_of_current_percent": -12}, "ground_state": {"method": "r²SCAN", "program": "dft", "energy_above_hull_meV_per_atom": 0, "magnetic_order": "ferrimagnetic"}, "notes_on_the_results": {"notes": ["The plasma frequency is 2.93 eV in the ab plane and 0.60 along c, with a root mean square of 2.42.", "The resistivity times λ is 31.5 × 10⁻¹⁶ Ω m² in the ab plane and 601 along c, with a harmonic mean of 46.1.", "The mean plasma frequency is 1.60 eV for the majority spin and 1.81 eV for the minority spin, which add in squares. In these sums the two spins have 0.04 and 0.10 states per eV and atom, with root-mean-square velocities of 6.58 and 4.63 × 10⁵ m/s. With one relaxation time, the current's spin polarisation is 12%, in favour of the minority spin."]}, "run_times": {"this_property": ["r²SCAN single point with band energies, 5 runs (9 atoms, 576 k-points, spin-polarised): from 24 s (bands at 60 k-points) to 45 s (bands at 320 k-points) on 16 vCPUs (AMD EPYC), summing to 2.9 min.", "BoltzTraP2, band interpolation and Boltzmann transport, 3 runs (9 atoms, 4 bands): from 6 s (60 irreducible k-points) to 6 s (335 irreducible k-points) on 4 vCPUs (AMD EPYC), summing to 18 s.", "Together these used 47 vCPU-minutes."]}}